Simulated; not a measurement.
{"formula": "Pt2GaBi", "space_group": "P2_1/m", "property": "orbital make-up of the electronic states", "method": {"name": "r²SCAN, with Löwdin's projections of the states", "program": "our DFT code", "known_error": "In our tests on 61 crystals, our DFT code and VASP agreed within 0.05 eV on a centre and 1 point on a share nine times in ten, but another choice of orbitals often changes a share by 10 to 60% of itself, and typically moves a centre by 0.1 eV, or by 0.3 for an early metal's d and 0.7 for a metal's p."}, "notes": ["Our DFT code projects the states on free atoms' orbitals, made orthogonal by Löwdin's method, and our own script averages over energy, so counts and shares are approximate.", "A shell's centre is the mean energy of the middle 80% of its filled states, over all its element's atoms, and its marks are the means around their 10% and 90% points. Its count includes its share of the bonds, so a formally empty shell has one too.", "Energies are from the Fermi level, and states are counted down to −12 eV, or −17 for Ga 4s, Ga 4p, Bi 6s and Bi 6p. A shell may have gaps between its marks, so its centre is a mean and needn't be a level. Weight in a distant band can pull a mark far out, and the centre too.", "Densities of states are of both spins, and are converged to about 5%, except beside narrow peaks and in dips. Those at the Fermi level are averaged over about 0.1 eV, so beside a steep edge they take in its tail.", "The rest of the states lies in shells that aren't named, such as most elements' outer s, or in no orbital, as between the atoms. Most metals' empty p shells aren't projected on, so their neighbours' counts and shares take in part of that weight.", "These states are calculated without spin–orbit coupling, which would split Bi 6p and Pt 5d."], "values": {"filled_shells": {"Pt 5d": {"electrons_per_atom": 9.0, "centre_eV": -3.56, "lower_mark_eV": -5.6, "upper_mark_eV": -1.8}, "Ga 4s": {"electrons_per_atom": 1.2, "centre_eV": -7.11, "lower_mark_eV": -9.0, "upper_mark_eV": -1.9}, "Ga 4p": {"electrons_per_atom": 2.0, "centre_eV": -4.19, "lower_mark_eV": null, "upper_mark_eV": -0.8}, "Bi 6s": {"electrons_per_atom": 1.8, "centre_eV": -11.07, "lower_mark_eV": -12.7, "upper_mark_eV": -3.7}, "Bi 6p": {"electrons_per_atom": 3.0, "centre_eV": -3.78, "lower_mark_eV": -6.7, "upper_mark_eV": -0.7}}, "states_at_the_fermi_level_per_eV_per_atom": 0.42, "mean_states_per_eV_per_atom_in_ranges_from_the_fermi_level": {"−1.5 to 0 eV": 0.38, "−0.3 to 0 eV": 0.41, "0 to 0.3 eV": 0.4, "0 to 1.5 eV": 0.36}, "shares_at_the_fermi_level_percent": {"Pt 5d": 37, "Bi 6p": 29, "Ga 4p": 16, "Ga 4s": 5, "Bi 6s": 4, "the rest": 9}, "states_at_the_fermi_level_per_eV_per_atom_of_its_element": {"Pt 5d": 0.31, "Ga 4s": 0.091, "Ga 4p": 0.27, "Bi 6s": 0.067, "Bi 6p": 0.5}}, "structure": {"cell": {"a": 4.124, "b": 5.561, "c": 6.836, "beta": 96.61}, "sites": [["Pt", "4f", 0.2061, 0.0039, 0.2028], ["Ga", "2e", 0.6799, 0.25, 0.0916], ["Bi", "2e", 0.2599, 0.25, 0.587]], "relaxed_in": "r²SCAN", "starting_structure": "a calculated one from the Alexandria database"}, "ground_state": {"method": "r²SCAN", "program": "our DFT code", "energy_above_hull_meV_per_atom": 30, "magnetic_order": "none"}, "notes_on_the_results": {"notes": ["Part of Ga 4p lies far down, among the s bands, which pull its lower mark down to −8.2 eV, so that isn't given as a value.", "Within 1.5 eV of the Fermi level the density of states, per eV and atom and averaged over about 0.1 eV, is highest (0.42) at the Fermi level. Within 1.5 eV of the Fermi level it is lowest (0.32) at +0.75 eV."]}, "run_times": {"this_property": ["Our DFT code, r²SCAN single point with density of states (8 atoms, 378 k-points, 1,920-point k-mesh for the density of states): 30 s on 16 vCPUs (AMD EPYC)."]}}